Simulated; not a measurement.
{"film": "amorphous In–Ga oxide (In:Ga = 1:2)", "defect": "one added F", "series": "Added F atoms in amorphous In–Ga oxide (In:Ga = 1:2), from site to site", "method": "Plane-wave PAW DFT in our DFT code, at the one k-point (¼, ¼, ¼) and at the film's own fixed lattice. r²SCAN found the structures, with the middle of a smooth cutoff at 330 eV in the searches and then at 540 eV. HSE06, DD-PBE0 and HISS are single points at those structures, at 510 eV. DD-PBE0 has 1/ε∞ = 0.284 of exact exchange, by the film's calculated ε∞, and HISS is a double range-separated hybrid. An even number of electrons was relaxed without spin, and then tested for a lower magnetic state in r²SCAN, but not in the hybrids. \"HSE06, relaxed\" is no single point, but has each structure converged again in HSE06. At each charge DFT relaxed starting structures about the site. Where a first round of those gave a form of the wanted sort, with an even number of electrons, a learned potential proposed more. The lowest form of that sort was taken, which needn't be the lowest in the cell. Where hops were searched, it then settled, step by step, into any lower minimum that it reaches with its charge kept, either over less than 0.2 eV or, if that minimum is no hop away, by a way no higher than its lowest hop. The film wasn't annealed about it. Only the ion F⁻ was searched, between the film's atoms or in the place of an O that it pushes out. The first starts lay within about 3.5 Å of the chosen O, and were followed wherever they relaxed to. A formation energy has the Fermi level at the same method's conduction edge, counts F from ½F₂ at rest, and has Kumagai and Oba's correction for a charge's images. The edges are from a 2×2×2 mesh through Γ. Electrons that spread over more than a quarter of the atoms are the band's, and give no value. Atoms' charges and spins, lengths and harmonic wavenumbers are r²SCAN's, the last with all but the defect's own atoms held. A free energy adds the ideal gases, those atoms' modes and an O₂'s spin states, less the chosen O's three modes for each O of the film that those atoms include or replace, and no other change in the film's vibrations or edges. To see whether the glass itself had relaxed, each of r²SCAN's forms was undone and relaxed, which can miss a gain. A form one hop away wasn't, and may include one. It's the end of a hop that was recorded, and others may end lower. In, Ga and Zn count as bonded to O, F or N within 2.65, 2.35 and 2.5 Å, and to Cl within 0.35 more. Two anions are bonded within 2.1 Å, or 2.3 with Cl. A metal's count of O leaves out an added O₂. Its bond to O is broken or made if it passes that length by 0.15 Å on both sides. Coordinates are in Å from the middle of the defect's anions, or from the O that has most of a lone hole, as are a form's distances to the chosen site and to other forms. The film's change leaves out any atom that is added or taken out, with its bonds.", "film's_making": "The film is modelled by 8 cubic, periodic and stoichiometric cells of 180 atoms, with no surface and no hydrogen of their own. A learned potential cooled each from a melt, at 10 K/ps from 1,900 to 700 K, at no pressure. r²SCAN relaxed the cells to zero pressure, though a cube keeps a shear stress of about 1 GPa, and aged them: it put a vacancy (neutral, and +2) or a proton at each O, or a hydride beside each metal atom, relaxed, undid that and relaxed again, and kept any form that was over 0.04 eV lower with no O–O or metal–metal bond. A wider search can still find lower ones. A sputtered or ALD film isn't made so, and its structure may differ.", "known_errors": "At 30 sites of ten such defects in three compositions, r²SCAN's search was repeated with up to twice the starts and other random shakes. Of their 55 forms, 51 kept their energy within 0.05 eV. The other four differed by 0.3 to 0.5 eV (20 to 35% of r²SCAN's mean gap), two each way, so a search can miss a lower form. In cells four times as large, relaxed again in r²SCAN at the lower cutoff and with no new search, 55 formation energies moved by 0.13 eV, and 39 levels by 0.12 (root mean squares; both about 9% of that gap). Those of charged added O, of two holes and of two trapped electrons moved by up to 0.5. At the same structures, 16 r²SCAN levels differed in VASP by 0.04 eV, and 47 formation energies by 0.08 (root mean squares; 3 and 6% of that gap).", "lab_check": "No energy or level of this defect in an amorphous film was compared with a measurement, so those and their trends with composition are unchecked. In crystals, the enthalpies of making ZnF₂ and GaF₃ from their metals' oxides and F₂, with O₂ given off, were compared with measured ones, at 298 K and with r²SCAN's harmonic modes. HSE06's were 2.5% off (0.05 eV for each F; a root mean square), within our bar of 0.2 eV, r²SCAN's and DD-PBE0's 3%, and HISS's 6%. HSE06's gap of amorphous InGaZnO₄ is 21% under measured ones, and DD-PBE0's and HISS's are 8 to 9% over.", "cell": {"atoms": "In24 Ga48 O108", "side_Å": 13.04, "film's_density_g/cm³": 5.82}, "site": "cell 5, site 73, an O that was chosen at random, apart from its cell's others", "cell's_gap_eV": {"r²SCAN": 1.83, "HSE06": 2.89, "DD-PBE0": 3.92, "HISS": 3.87, "HSE06, relaxed": 2.94}, "calculated_static_permittivity_in_the_correction": 12.8, "charges": [{"charge": "−1", "starting_structures": "45", "it_is": "a fluoride ion", "its_anions": [{"atom": "F", "its_metals_(and_how_many_O_each_has)": "Ga at 1.92 Å (4 O), In at 2.14 Å (5 O)", "Bader_charge_e": -0.79}], "from_the_chosen_site_Å": 3.71, "film's_change": {"furthest_move": "O by 2.41 Å", "move_over_0.5_Å": "3 O and 2 In", "bonds_broken": "3 In–O and 2 Ga–O", "bonds_made": "5 In–O and 2 Ga–O"}, "atoms_within_3.5_Å_xyz": "F 0.00 0.00 0.00; Ga 1.72 -0.55 -0.64; In -0.68 0.08 2.03; O 1.21 -2.29 -0.01; O 1.94 1.31 -1.24; O -2.10 1.43 1.00; O -0.52 -2.02 -2.05; O 1.27 -0.65 2.65; In -1.78 -0.51 -2.57; O -0.04 2.02 2.47; O 3.24 -0.39 0.46; Ga -0.33 -3.24 -0.64; O 2.07 -1.05 -2.38; Ga -0.99 2.99 1.10; O 0.32 3.35 -0.15; O -3.21 -0.10 -1.08; O -1.89 -1.59 2.38; Ga 2.11 2.72 -0.08", "its_own_atoms'_wavenumbers_cm⁻¹": [448, 275, 197], "formation_energy_eV": {"r²SCAN": -3.45, "HSE06": -3.41, "DD-PBE0": -3.91, "HISS": -4.06, "HSE06, relaxed": -3.43}, "of_which_the_images'_correction_in_r²SCAN_eV": 0.09, "to_add_for_a_free_energy_eV": {"against": "1 bar of F₂", "100 °C": 0.33}}], "note_on_the_runs": "A run of rough relaxations has up to four, with the time of all and the steps of the longest.", "run_times": ["rough r²SCAN relaxations of a search, in our DFT code, 14 runs (180 to 181 atoms): 89 to 1,718 s each on 4 vCPUs (AMD EPYC, Intel Xeon).", "relaxations with a learned potential, and not DFT (181 atoms): 7 s on one shared H100.", "r²SCAN relaxation and single point, in our DFT code, 2 runs (180 to 181 atoms): 238 to 277 s each on 8 vCPUs (AMD EPYC, Intel Xeon).", "single points in HSE06, DD-PBE0, HISS, with the search for lower states, in our DFT code, 2 runs (180 to 181 atoms): 42 to 52 s each on one H100.", "HSE06 relaxation and single point, in our DFT code, 2 runs (180 to 181 atoms): 22 to 27 s each on one H100.", "r²SCAN force constants by finite differences, in our DFT code, 2 runs (180 to 181 atoms): 252 to 324 s each on 8 vCPUs (AMD EPYC, Intel Xeon).", "the molecule F₂ in each method, with its modes, in our DFT code (2 atoms): 392 s on 8 vCPUs (Intel Xeon).", "single points in r²SCAN, HSE06, DD-PBE0, HISS, with the search for lower states, in our DFT code (180 atoms): 138 s on one H100.", "single points in HSE06, with the search for lower states, in our DFT code (180 atoms): 41 s on one H100."]}